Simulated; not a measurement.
{"what": "The passage of one Sb atom through monolayer 1T-PtSe₂ with no defect.", "series": ["Metals through monolayer 1T-PtSe₂ with no defect (the metal changes)", "Sb through openings in monolayer 1T-PtSe₂ (the opening changes)", "Sb through sheets with no defect (the sheet changes)"], "method": "Plane-wave PAW DFT in our DFT code, with a smooth cutoff about 570 eV, Gaussian smearing of 0.01 eV, a dipole correction and a search for lower electronic states at each minimum and top. Structures, and every value that names no other method, are from r²SCAN+rVV10 on Γ alone, at its own lattice constant. The values of HSE06+rVV10, rev-vdW-DF2, RPBE are single points at those structures, and not their own minima or saddles. HSE06's rVV10 has our DFT code's own fitted damping. RPBE has no dispersion. Each value under energies includes the change that r²SCAN+rVV10 gave on a Γ-centred 3×3 k-mesh. The periodic cell is neutral, with one guest, and the sheet free-standing, with no substrate, metal film or field. Energies are static, with no zero-point or thermal terms, and with collinear spin and no spin–orbit coupling.", "search": "The learned potential PET-MAD-S 1.6 proposed the structures: it dropped the atom on up to ten spots of each face (or of one, where they're alike) and put it at 16 random places in the sheet, all within 2.4 Å of the cell's middle, and relaxed 4 ways through, of which 2 had their minima relaxed in DFT. The minima and tops given here were then relaxed in r²SCAN+rVV10, with every atom free and the cell fixed, the tops by a climbing elastic band. The atom was also dropped on any of the usual sites that those lacked in r²SCAN+rVV10 itself. The path is the lowest over all those hops, which may be joined through copies by symmetry. Hops that looked far lower than the highest weren't climbed. No path was tried on which the atom stays behind in place of one of the sheet's, so a lower route may exist.", "lab_check": "The barriers are unchecked, as we found no measured one for a metal's passage through a known opening. Against related measurements, mostly on supported sheets or bulk crystals, r²SCAN+rVV10 missed two of our marks. Taking a top under the free atom's energy plus 0.3 eV as passable, it gave 4 of 5 reported outcomes (3 of them inferred with DFT's help), but not the only one that was blocked, Au at bilayer silica. For K on graphene it gave a binding 46% (0.46 eV) stronger, and a height just over 7% lower, than those on graphite, against marks of 25% and 7%. It met our marks on 6 bond lengths in graphene's holes (1.2% off on average; 4 are EXAFS fits of N-doped carbon powders) and on adatoms' sites and magnetism (5 of 6 right, but not Co's site).", "known_errors": "The search can miss a lower path or minimum. A second one, with other random starts and twice the effort, moved 5 of 58 random cases' barriers by over 0.1 eV: one down by 0.4 eV (53%), and four up by 8 to 14%. Another learned potential led DFT to a barrier over 0.1 eV lower in 2 of 27 (by 4 to 5%), and to such a deeper minimum in 1 of 28 (by 7% of its binding). Cells about twice as large moved 10 barriers by 0.05 eV on average (1.5% of their mean, but 45% of the smallest), and their binding energies by up to 7%, though the cases that depend most on the k-mesh weren't among them. In 4 cases VASP, on the same structures, differed by up to 0.02 eV in the barrier (at most 8%) and up to 0.13 eV in the binding energy (29% of that one).", "definitions": "A minimum counts if the guest has pulled none of the sheet's atoms from its place, or else only where no other was found. A landing is the lowest such one that an atom dropped from that side relaxed into, which can lie within the sheet, or at which the proposed paths stopped at over 1.8 Å from the middle on that side, if the way from there has the same top. A barrier is the path's top over that landing, so it leaves out the energy to get away again afterwards. The binding energy is the free atom's and the empty sheet's, less that of the deepest minimum that counts, which needn't lie on the path. A height is over the sheet's middle plane, as that lies about the atom. The solid metal is rhombohedral Sb.", "doubts": ["Some of these results are doubtful; see the notes after them."], "empty_sheet": {"cell": "Pt16Se32", "unstrained_lattice_constant_A": 3.684, "faces_are_alike": true, "widest_straight_channel_radius_to_the_nuclei_A": 1.22, "cell_moment_muB": {"r²SCAN+rVV10": 0.0, "HSE06+rVV10": 0.0, "rev-vdW-DF2": 0.0, "RPBE": 0.0}, "highest_filled_and_lowest_empty_level_from_the_upper_vacuum_eV": {"r²SCAN+rVV10": [-5.87, -4.3], "HSE06+rVV10": [-6.06, -4.14]}}, "free_atom_moment_muB": {"r²SCAN+rVV10": 3.0, "HSE06+rVV10": 3.0, "rev-vdW-DF2": 3.0, "RPBE": 3.0}, "outcome": "A trap lies on the path, out of which the atom has to climb about 2.3 eV in r²SCAN+rVV10, more than the barrier from above.", "energies": {"barrier_from_above_eV": {"r²SCAN+rVV10": 2.21, "HSE06+rVV10": 2.25, "rev-vdW-DF2": 1.91, "RPBE": 1.88}, "binding_energy_eV": {"r²SCAN+rVV10": 1.04, "HSE06+rVV10": 1.22, "rev-vdW-DF2": 1.26, "RPBE": 0.42}, "top_over_the_free_atom_eV": {"r²SCAN+rVV10": 1.17, "HSE06+rVV10": 1.03, "rev-vdW-DF2": 0.65, "RPBE": 1.46}, "deepest_minimum_over_the_solid_metal_eV": {"r²SCAN+rVV10": 1.75}, "top_over_the_solid_metal_eV": {"r²SCAN+rVV10": 3.96}}, "agreement": {"barrier_from_above": "The 4 functionals span 0.37 eV (17% of r²SCAN+rVV10's value), and agree on the sign.", "binding_energy": "The 4 functionals span 0.84 eV (81% of r²SCAN+rVV10's value), and agree on the sign.", "top_over_the_free_atom": "The 4 functionals span 0.81 eV (69% of r²SCAN+rVV10's value), and agree on the sign."}, "landing_from_above": {"height_A": 2.44, "nearest_neighbours_A": {"Se": [2.54], "Pt": [2.61]}, "guest_hirshfeld_moment_muB": 0.43, "guest_bader_charge_e": 0.67, "sheet_bonds_opened": ["Pt–Se from 2.51 to 3.64 Å"], "largest_move_of_a_sheet_atom_A": 1.0, "cell_moment_muB": {"r²SCAN+rVV10": 1.0, "HSE06+rVV10": 1.0, "rev-vdW-DF2": 1.0, "RPBE": 1.0}, "highest_filled_and_lowest_empty_level_from_the_upper_vacuum_eV": {"r²SCAN+rVV10": [-5.22, -4.72], "HSE06+rVV10": [-5.39, -4.6]}}, "landing_from_below": {"height_A": -2.44, "nearest_neighbours_A": {"Se": [2.54], "Pt": [2.61]}, "guest_hirshfeld_moment_muB": 0.43, "guest_bader_charge_e": 0.67, "sheet_bonds_opened": ["Pt–Se from 2.51 to 3.64 Å"], "largest_move_of_a_sheet_atom_A": 1.01, "cell_moment_muB": {"r²SCAN+rVV10": 1.0, "HSE06+rVV10": 1.0, "rev-vdW-DF2": 1.0, "RPBE": 1.0}, "highest_filled_and_lowest_empty_level_from_the_upper_vacuum_eV": {"r²SCAN+rVV10": [-5.46, -4.96], "HSE06+rVV10": [-5.64, -4.85]}}, "top_of_the_path": {"height_A": -1.03, "nearest_neighbours_A": {"Pt": [2.51, 2.72], "Se": [2.66, 2.73]}, "guest_hirshfeld_moment_muB": 0.03, "guest_bader_charge_e": 1.04, "sheet_bonds_opened": ["Pt–Se from 2.51 to 3.67 Å", "Pt–Se from 2.51 to 3.97 Å", "Pt–Se from 2.51 to 4.44 Å"], "largest_move_of_a_sheet_atom_A": 1.19, "cell_moment_muB": {"r²SCAN+rVV10": 1.0, "HSE06+rVV10": 1.0, "rev-vdW-DF2": 1.0, "RPBE": 1.0}, "highest_filled_and_lowest_empty_level_from_the_upper_vacuum_eV": {"r²SCAN+rVV10": [-5.4, -5.08], "HSE06+rVV10": [-5.64, -5.01]}, "energy_of_bending_the_sheet_alone_eV": 4.78}, "lower_minimum_with_an_atom_of_the_sheet_out_of_its_place": {"under_the_deepest_that_counts_eV": 0.26, "height_A": 1.43, "from_the_axis_A": 1.1, "nearest_neighbours_A": {"Se": [2.37], "Pt": [2.57, 2.61, 2.62]}, "sheet_bonds_opened": ["Pt–Se from 2.51 to 4.34 Å", "Pt–Se from 2.51 to 4.34 Å", "Pt–Se from 2.51 to 4.41 Å"]}, "path": {"about": "From above to below, in r²SCAN+rVV10, without the finer mesh. Energies count from the landing from above, and the images' include the smearing's entropy.", "steps": [{"minimum_eV": 0.0, "height_A": 2.44, "nearest_neighbours_A": {"Se": [2.54], "Pt": [2.61]}}, {"hop": "not climbed, as it looked far lower than the highest"}, {"minimum_eV": 0.03, "height_A": 1.81, "nearest_neighbours_A": {"Se": [2.46], "Pt": [2.67, 2.67]}}, {"hop": "not climbed, as it looked far lower than the highest"}, {"minimum_eV": -0.26, "height_A": 1.43, "nearest_neighbours_A": {"Se": [2.37], "Pt": [2.57, 2.61, 2.62]}}, {"hop": "climbed", "top_eV": 1.79, "images_height_A": [1.43, 1.4, 1.32, 1.15, 1.08], "images_eV": [-0.26, 0.25, 1.79, 1.38, 0.96], "images_cell_moment_muB": [1.0, 1.0, 1.0, 1.0, 1.0]}, {"minimum_eV": 0.96, "height_A": 1.08, "nearest_neighbours_A": {"Se": [2.47], "Pt": [2.57, 2.58, 2.58]}}, {"hop": "climbed", "top_eV": 2.05, "images_height_A": [1.08, 0.63, -0.39, -0.54, -1.03, -1.34, -1.64, -0.85], "images_eV": [0.96, 1.13, 1.81, 2.0, 2.05, 1.63, 0.75, 0.43], "images_cell_moment_muB": [1.0, 1.0, 1.0, 1.0, 1.0, 1.0, 1.0, 1.0]}, {"minimum_eV": 0.43, "height_A": -0.85, "nearest_neighbours_A": {"Pt": [2.45], "Se": [2.62, 2.62, 2.62]}}, {"hop": "climbed", "top_eV": 0.78, "images_height_A": [-0.85, -2.03, -2.25, -2.35, -2.44], "images_eV": [0.43, 0.78, 0.64, 0.35, 0.0], "images_cell_moment_muB": [1.0, 1.0, 1.0, 1.0, 1.0]}, {"minimum_eV": 0.0, "height_A": -2.44, "nearest_neighbours_A": {"Se": [2.54], "Pt": [2.61]}}], "higher_paths_tops_eV": [2.29]}, "structures": {"about": "Cartesian positions in Å, from r²SCAN+rVV10, of the guest and of 24 of the sheet's atoms about its way.", "cell": [[14.737, 0.0, 0.0], [-7.368, 12.763, 0.0], [0.0, 0.0, 17.0]], "empty": ["Pt -0.92 1.60 0.00", "Se 0.92 0.53 1.33", "Se -0.92 -0.53 -1.33", "Se -0.92 3.72 1.33", "Se -2.76 2.66 -1.33", "Pt 2.76 -4.79 0.00", "Pt 0.92 -1.60 0.00", "Se 2.76 -2.66 1.33", "Se 0.92 -3.72 -1.33", "Pt 2.76 1.60 0.00", "Se 4.61 0.53 1.33", "Se 2.76 -0.53 -1.32", "Pt 0.92 4.79 0.00", "Se 2.76 3.72 1.33", "Se 0.92 2.66 -1.33", "Pt 4.61 -1.60 0.00", "Se 4.60 -3.72 -1.33", "Se 4.61 2.66 -1.33", "Se -2.76 0.53 1.33", "Se -4.61 -0.53 -1.33", "Pt -0.92 -4.79 0.00", "Pt -2.76 -1.60 0.00", "Se -0.92 -2.66 1.33", "Se -2.76 -3.72 -1.33"], "landing_from_above": ["Sb 0.92 -1.01 2.60", "Pt -0.91 1.68 0.13", "Se 0.92 1.41 1.82", "Se -0.80 -0.51 -1.10", "Se -0.96 3.87 1.34", "Se -2.73 2.58 -1.33", "Pt 2.77 -4.86 -0.11", "Pt 0.92 -1.82 0.12", "Se 2.85 -2.84 1.37", "Se 0.92 -3.89 -1.52", "Pt 2.76 1.68 0.13", "Se 4.61 0.54 1.40", "Se 2.64 -0.51 -1.10", "Pt 0.92 4.84 -0.01", "Se 2.80 3.87 1.34", "Se 0.92 2.68 -1.25", "Pt 4.59 -1.59 0.05", "Se 4.60 -3.69 -1.36", "Se 4.57 2.58 -1.33", "Se -2.77 0.54 1.40", "Se -4.57 -0.56 -1.31", "Pt -0.92 -4.86 -0.11", "Pt -2.75 -1.59 0.05", "Se -1.01 -2.84 1.37", "Se -2.76 -3.69 -1.36"], "landing_from_below": ["Sb 1.43 -1.30 -2.60", "Pt -0.91 1.58 -0.05", "Se 1.00 0.44 1.09", "Se -1.12 -0.54 -1.37", "Se -0.92 3.68 1.31", "Se -2.78 2.66 -1.32", "Pt 2.75 -4.77 -0.05", "Pt 0.73 -1.71 -0.12", "Se 2.72 -2.55 1.09", "Se 0.81 -3.89 -1.37", "Pt 2.84 1.63 -0.13", "Se 4.63 0.54 1.25", "Se 3.52 -0.09 -1.82", "Pt 0.90 4.77 0.00", "Se 2.71 3.66 1.33", "Se 0.93 2.66 -1.40", "Pt 4.67 -1.55 -0.13", "Se 4.61 -3.72 -1.40", "Se 4.71 2.77 -1.34", "Se -2.73 0.54 1.36", "Se -4.63 -0.56 -1.24", "Pt -0.98 -4.83 0.11", "Pt -2.83 -1.63 0.11", "Se -1.06 -2.74 1.52", "Se -2.82 -3.75 -1.20"], "top_of_the_path": ["Sb 1.14 -0.43 -0.81", "Pt -1.05 1.57 0.05", "Se 0.42 0.35 1.88", "Se -1.47 -0.28 -1.60", "Se -0.89 3.67 1.36", "Se -2.77 2.73 -1.34", "Pt 2.83 -4.74 0.13", "Pt 0.86 -2.03 1.10", "Se 3.18 -2.63 1.46", "Se 0.90 -3.59 -0.95", "Pt 2.92 1.60 -0.49", "Se 4.61 0.58 1.02", "Se 3.49 -0.36 -2.05", "Pt 0.92 4.72 -0.03", "Se 2.76 3.49 1.12", "Se 0.81 2.63 -1.46", "Pt 4.77 -1.57 -0.23", "Se 4.64 -3.79 -1.35", "Se 4.86 2.85 -1.59", "Se -2.88 0.53 1.35", "Se -4.61 -0.48 -1.40", "Pt -1.00 -4.78 0.18", "Pt -2.89 -1.59 0.01", "Se -1.35 -2.75 1.63", "Se -2.78 -3.76 -1.25"]}, "notes_on_the_results": {"doubts": ["The finer k-mesh moved r²SCAN+rVV10's binding energy from 1.29 to 1.04 eV, so it probably depends on the cell's size too."]}, "run_times": ["relaxation with r²SCAN+rVV10 in our DFT code (3 atoms): 9 s on 8 vCPUs (AMD EPYC).", "starting structures, relaxed by the learned potential PET-MAD-S 1.6 (48 atoms): 30 s on 4 vCPUs (AMD EPYC).", "r²SCAN+rVV10 relaxations in our DFT code, with searches for lower electronic states, 16 runs (48 to 49 atoms): 60 to 505 s each on 16 vCPUs (AMD EPYC, AMD EPYC 9755).", "a search for resting places and paths, by the learned potential PET-MAD-S 1.6 (49 atoms): 740 s on 8 vCPUs (AMD EPYC).", "r²SCAN+rVV10 climbing elastic band in our DFT code, with a search for lower electronic states at its top, 6 runs (49 atoms): 375 to 1,558 s each on 16 vCPUs (AMD EPYC).", "single points in our DFT code, with searches for lower electronic states, by r²SCAN+rVV10, rev-vdW-DF2, RPBE, 5 runs (1 to 49 atoms): 105 to 896 s each on 16 vCPUs (AMD EPYC).", "HSE06+rVV10 single point in our DFT code, started from r²SCAN+rVV10's, with searches for lower electronic states, 4 runs (1 to 49 atoms): 12 to 32 s each on one H200.", "single points in our DFT code, with searches for lower electronic states, by r²SCAN+rVV10 (48 atoms): 293 s on 16 vCPUs (Intel Xeon).", "HSE06+rVV10 single point in our DFT code, started from r²SCAN+rVV10's, with searches for lower electronic states (48 atoms): 31 s on one H100.", "r²SCAN+rVV10 relaxation of the solid metal in our DFT code (2 atoms): 22 s on 8 vCPUs (AMD EPYC)."]}